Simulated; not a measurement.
{"material": "amorphous Nb₀.₇Hf₀.₃O₂.₃₅ on GaN", "family": "amorphous insulators on GaN and silicon carbide", "design": {"channel": "GaN", "host": "Nb", "guest": "Hf", "share": 0.3, "nitrogen": 0}, "what": "band alignment of amorphous Nb₀.₇Hf₀.₃O₂.₃₅ on GaN(0001)", "method": "The line-up is the mean of 10 stacks in r²SCAN, and the insulator's edges are the median of 6 vibrating cells in dielectric-dependent PBE0. All were quenched with the learned potential PET-MAD. The channel's edges are HSE06's, with spin–orbit coupling. The code is our DFT code, but for the channel's lattice and spin–orbit shift and the permittivity, which are VASP's. The interfaces are abrupt, with no interlayer. A stack has a gap if r²SCAN gives it over 0.3 eV at its one k-point. The others are averaged in, and the barriers are unsound if they are the majority. The optical permittivity is from r²SCAN in VASP.", "check_against_measurements": {"summary": "Barriers for holes were compared with 18 photoemission values from three groups, mostly of simple oxides on GaN. A change of insulator within one group's values was 0.63 eV off, against 1.03 eV for predicting no change, but among the metal oxides alone it was hardly better than predicting no change. Barriers for electrons failed the same check (1.6 eV off, no better than no change), and oxynitrides, the interface's own dipole and the other properties are unchecked.", "properties": {"barrier for holes": {"bar": "missed, with an error in a change of 0.63 eV, where 0.5 was allowed and predicting no change gives 1.03", "least_change_taken_as_resolved": "0.65 eV"}}, "failed": {"barrier for electrons": "an error in a change of 1.63 eV, against a bar of 0.50 and 1.60 for predicting no change"}}, "known_limit": "Against 12 measured cases on GaN and SiC, ten of this method's conduction edges were within about 0.8 eV, as often high as low. MgO's was about 3 eV too low, and that of an oxide of Al and Ti 1.5 eV too high. So a change in the barrier for electrons between insulators was no better than predicting none.", "caveats": ["By our own rule, a cell is partly crystallised if its cations' strongest Bragg peak is over half a perfect crystal's. Glassy ones have 0.15 to 0.4 of it, and some lie between.", "The hybrid's gaps of these glasses can miss those of real films by about 2 eV either way. Silica's is 9.9 eV against a measured 8.9 (Afanas'ev and Stesmans, 2000), and MgO's barriers on GaN are 2.3 eV for holes and 0.1 for electrons, against a measured 1.2 and 2.8 (Supardan and colleagues, 2019)."], "percent_of_stacks_with_a_gap": 100.0, "channel_gap_ev": 3.154, "values": {"electron_barrier_ev": 0.876, "hole_barrier_ev": 1.51, "insulator_gap_ev": 5.54}, "standard_errors_of_sampling": {"electron_barrier_ev": 0.12, "hole_barrier_ev": 0.137, "insulator_gap_ev": 0.18}, "partly_crystallised_but_counted_with_the_rest": {"stacks": "0 of 10", "cells_of_the_glass": "0 of 6"}, "definitions": "The barrier for holes is the channel's valence edge less the insulator's, and that for electrons is the insulator's conduction edge less the channel's. By our own rule, the glass's valence edge passes over one filled level for every 20 anions, which in oxides usually puts it 0.2 to 0.7 eV under the highest, and with nitrogen can put it further. Its conduction edge passes over up to as many empty levels that are spread over fewer than ten atoms.", "run_times": ["r²SCAN and HSE06 on the channel's crystal in our DFT code (4 atoms): 11 s on 16 vCPUs (Intel Xeon).", "melt, quench and vibrations of the glass with PET-MAD, 6 runs (97 atoms): 1,146 to 1,656 s each on 4 vCPUs (Intel Xeon).", "r²SCAN relaxation of the glass in our DFT code, 6 runs (97 atoms): 334 to 784 s each on 16 vCPUs (AMD EPYC).", "levels of the glass in our DFT code, once with HSE06 and twice with dielectric-dependent PBE0, 6 runs (97 atoms): 303 to 665 s each on 16 vCPUs (AMD EPYC, Intel Xeon).", "melt and quench of the insulator on the channel with PET-MAD, 10 runs (281 atoms): 1,244 to 2,333 s each on 16 vCPUs (AMD EPYC).", "r²SCAN relaxation of the stack in our DFT code, 10 runs (371 atoms): 464 to 2,233 s each on 16 vCPUs (AMD EPYC, Intel Xeon)."]}